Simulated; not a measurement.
{"formula": "Na2CaMnBr6", "space_group": "R3", "property": "relaxed structure and formation energy", "method": {"name": "r²SCAN+U+rVV10 (U = 1.7 eV on Mn)", "program": "dft", "known_error": "On oxides and halides with a U in our tests, it missed measured formation enthalpies by 0.03 eV per atom and volumes by 2% on average. Its competing phases and elements may have used any of our builds. Put on one zero, their energies agreed within 0.13 meV per atom in nine of ten, but about one magnetic run in fifty ended in another state."}, "notes": ["A learned potential took the relaxation's first steps, and DFT finished it. No distortion of lower symmetry was looked for, except any that an order of spins or orbitals brings, so the crystal may be unstable against one.", "The hull is built from a list of measured and predicted phases of these elements, in the same method. Most of those were relaxed by a learned potential and then loosely by DFT, which in a few left the potential's cell as it was.", "The energies of the metals with a U, and of O₂, F₂ and Cl₂, each have a shift that is fitted to measured formation enthalpies.", "A label such as Na1 counts that element's sites, in the structure's order.", "The formation energy is relative to bcc Na, fcc Ca, Mn's fitted energy and solid Br₂.", "Our list of phases has no other structure of this formula, so none was compared.", "Its gap is called direct or indirect in the zone of the magnetic cell, which is twice as large as the crystal's primitive cell and folds its bands.", "In our tests on five chlorides and bromides, the gap in r²SCAN with a U was up to 1.5 eV too narrow.", "r²SCAN+U+rVV10 can choose the wrong magnetic order, or give one to a crystal that really has none."], "caution": "Some of these results are doubtful; see the notes after them.", "values": {"formation_energy_eV_per_atom": -1.758, "energy_above_hull_meV_per_atom": 29, "band_gap_eV": 4.6, "gap_is_direct": true, "least_direct_gap_eV": 4.6, "density_g_per_cm3": 3.61, "volume_Å3_per_atom": 28.51, "magnetic_order": "antiferromagnetic", "kind_of_order_is_decided_in_this_method": false, "net_moment_μB_per_formula_unit": 0.0, "dimensions_of_bonding": 3, "is_polar": true, "nearest_neighbours_Å": {"Mn–Br": 2.68, "Ca–Br": 2.85, "Na–Br": 2.85}, "neighbours": {"Na1": "6 Br (3 at 2.85 and 3 at 3.00 Å) [NaBr₆ octahedron, angles 80 to 104°]", "Na2": "6 Br (3 at 2.89 and 3 at 2.99 Å) [NaBr₆ octahedron, angles 77 to 104°]", "Ca": "6 Br (3 at 2.85 and 3 at 2.92 Å) [CaBr₆ octahedron, angles 85 to 95°]", "Mn": "6 Br (3 at 2.68 and 3 at 2.74 Å) [MnBr₆ octahedron, angles 86 to 94°]", "Br1": "1 Mn at 2.68 Å, 2 Na at 2.89 and 3.00 Å and 1 Ca at 2.92 Å", "Br2": "1 Mn at 2.74 Å, 1 Ca at 2.85 Å and 2 Na at 2.85 and 2.99 Å"}, "shortest_distances_of_other_pairs_Å": {"Na–Ca": 3.76, "Na–Mn": 3.78}, "lowest_mixture_of_other_formulas": [{"formula": "NaBr", "space_group": "Fm-3m", "share_of_atoms": 0.4, "formation_energy_eV_per_atom": -1.8, "structure_is_from": "the Materials Project"}, {"formula": "CaBr2", "space_group": "R-3m", "share_of_atoms": 0.3, "formation_energy_eV_per_atom": -2.298, "structure_is_from": "Alexandria"}, {"formula": "MnBr2", "space_group": "P-3m1", "share_of_atoms": 0.3, "formation_energy_eV_per_atom": -1.26}], "energy_above_that_mixture_meV_per_atom": 29}, "structure": {"cell": {"a": 7.166, "c": 19.231}, "sites": [["Na", "3a", 0, 0, 0], ["Na", "3a", 0, 0, 0.4977], ["Ca", "3a", 0, 0, 0.1956], ["Mn", "3a", 0, 0, 0.694], ["Br", "9b", 0.0013, 0.3668, 0.4346], ["Br", "9b", 0.0421, 0.6836, 0.2727]], "relaxed_in": "r²SCAN+U+rVV10 (U = 1.7 eV on Mn)", "before_relaxation": {"source": "a calculated one from the Alexandria database", "space_group": "R3", "cell": {"a": 7.302, "c": 19.44}, "sites": [["Na", "3a", 0, 0, 0], ["Na", "3a", 0, 0, 0.4982], ["Ca", "3a", 0, 0, 0.199], ["Mn", "3a", 0, 0, 0.6973], ["Br", "9b", 0.0034, 0.3759, 0.4378], ["Br", "9b", 0.0504, 0.6909, 0.2766]]}}, "notes_on_the_results": {"notes": ["Through its 6 Br, Na1 shares a face with 1 Ca, edges with 3 Mn, and corners with 6 Na (Na–Br–Na 124 to 128°) and 3 Ca. Through its 6 Br, Na2 shares a face with 1 Mn, edges with 3 Ca, and corners with 6 Na (Na–Br–Na 124 to 128°) and 3 Mn. Through its 6 Br, Ca shares a face with 1 Na, edges with 3 Na, and corners with 3 Na and 6 Mn. Through its 6 Br, Mn shares a face with 1 Na, edges with 3 Na, and corners with 3 Na and 6 Ca.", "The CaBr₂ in the mixture lies 7 meV per atom below a measured form, which is in space group Pnnm (COD 4031227).", "The magnetic order is undecided, since the lowest states are too close to rank with confidence. The spins lie 7.2 Å or more apart and hardly couple, so they would be paramagnetic at all but the lowest temperatures.", "The gap depends on the order: in r²SCAN+U+rVV10 and on the same k-points, another state, with a net moment of 5.0 μB per formula unit, has a gap that is 0.20 eV narrower.", "Occupations of the d shells' natural orbitals, out of 1 for each spin, with U = 1.7 eV on Mn: Mn, majority 1.00 × 5 and minority 0.09 × 2, 0.02 × 3."]}, "run_times": {"relaxation_and_ground_state": ["The learned potential PET-OMat, first guess at the structure, which DFT may not use (10 atoms): 7 s on 4 vCPUs (Intel Xeon).", "r²SCAN+U+rVV10 single point, 4 runs (spin-polarised): from 8 s (10 atoms, 25 k-points, light settings) to 13 s (20 atoms, 16 k-points, light settings) on 4 vCPUs (Intel Xeon), summing to 41 s.", "r²SCAN+U+rVV10 single point, 4 runs (spin-polarised): from 10 s (10 atoms, 162 k-points) to 29 s (20 atoms, 81 k-points) on 16 vCPUs (Intel Xeon), summing to 63 s.", "r²SCAN+U+rVV10 relaxation (10 atoms, 50 k-points, spin-polarised, 6 steps): 12 s on 16 vCPUs (Intel Xeon).", "r²SCAN+U+rVV10 single point with band energies, 2 runs (20 atoms, 81 k-points, spin-polarised): 42 s (bands at 33 k-points) and 52 s (bands at 36 k-points) on 16 vCPUs (Intel Xeon).", "Together these used 48 vCPU-minutes."]}}